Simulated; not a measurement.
{"formula": "Rb3NaZn2F8", "space_group": "P-3m1", "property": "effective masses", "method": {"name": "r²SCAN without spin–orbit coupling or phonons, as the bare bands' conductivity masses, averaged over each edge's carriers at 300 K", "program": "The DFT code and BoltzTraP2 26.3.1", "known_error": "We have no test on bands as narrow as its holes', whose masses depend strongly on the functional, and whose real carriers often hop as small polarons, while in our tests the electrons' masses of 12 semiconductors were 8% off HSE06's."}, "notes": ["A carrier's mass is the harmonic mean over directions.", "The distance to the next band is the least at one k-point, among the states within 0.1 eV of the edge.", "Values are capped at 50 mₑ. A heavier mass is only rough, and the interpolation's noise can make it far too light.", "The remaining notes are on the crystal's structure and ground state.", "The gap of a halide in r²SCAN is typically 25 to 35% too narrow, by our tests."], "structure": {"cell": {"a": 5.986, "c": 7.81}, "sites": [["Rb", "1a", 0, 0, 0], ["Rb", "2d", "1/3", "2/3", 0.3649], ["Na", "1b", 0, 0, 0.5], ["Zn", "2d", "1/3", "2/3", 0.7925], ["F", "2d", "1/3", "2/3", 0.029], ["F", "6i", 0.1689, 0.8311, 0.6824]], "relaxed_in": "r²SCAN", "starting_structure": "a calculated one from the Alexandria database"}, "values": {"electron_mass_mₑ": 0.59, "electron_density_of_states_mass_mₑ": 0.58, "effective_density_of_conduction_states_at_300_K_per_cm3": 1.1e+19, "conduction_bottom_at": "Γ", "distance_to_the_next_conduction_band_eV": 2.14, "hole_mass_mₑ": 15, "hole_masses_by_direction_mₑ": {"in the ab plane": 10, "along c": "over 50"}, "hole_density_of_states_mass_mₑ": 22, "effective_density_of_valence_states_at_300_K_per_cm3": 2.6e+21, "valence_top_at": "Γ", "distance_to_the_next_valence_band_eV": 0.0}, "ground_state": {"method": "r²SCAN", "program": "dft", "energy_above_hull_meV_per_atom": 61, "magnetic_order": "none"}, "notes_on_the_results": {"notes": ["Holes, whose edge lies at Γ: 9.99 mₑ in the ab plane and 200 along c, with a harmonic mean of 14.6. Their density-of-states mass, with all bands and valleys, is 21.9 mₑ. Two bands meet at the edge, to within 5 meV."]}, "run_times": {"this_property": ["r²SCAN single point with band energies, 2 runs (14 atoms, 36 k-points): 7 s (bands at 1 k-point) and 9 s (bands at 38 k-points) on 4 vCPUs.", "r²SCAN single point with band energies, 4 runs (14 atoms, 36 k-points): from 4 s (bands at 80 k-points) to 10 s (bands at 320 k-points) on 16 vCPUs, summing to 28 s.", "BoltzTraP2, band interpolation and Boltzmann transport (14 atoms, 7 bands, 197 irreducible k-points): 7 s on 4 vCPUs (Intel Xeon).", "Together these used 9.0 vCPU-minutes."]}}